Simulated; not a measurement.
{"material": "amorphous Al₄₈Si₂₄B₁₉Zr₉ oxide", "family": "silicate glasses and oxynitrides", "design": {"base": "Al", "second": "Si", "second_percent": 24, "third": "B", "third_percent": 19, "fourth": "Zr", "fourth_percent": 9, "nitrogen": 0}, "nominal_atomic_percent": {"Al": 18.01, "B": 7.13, "O": 62.48, "Si": 9.01, "Zr": 3.38}, "method": "The learned potential PET-MAD-S 1.6 cooled 6 melts of about 100 atoms (starting temperature 3900 to 4500 K) at 110 to 120 K/ps, with its pressure corrected to DFT's, to 45% of their starting temperature, and then to 300 K in a few ps. r²SCAN+rVV10 then relaxed each glass's atoms and volume at 0 K. Springs kept the hot anions from pairing. So fast a quench leaves more disorder than a real glass has, and the composition may really crystallise or unmix. VASP then calculated the cells in r²SCAN+rVV10 at one k-point, without spin. A cell counts as relaxed if no force is over 0.15 eV/Å. A learned potential proposes how the ions follow a strain or a field, and directions in which it slides are pinned. That can leave one cell's modulus a fifth too high. The moduli are Voigt's averages, an upper bound. Neighbours are counted within 1.32 times the cation's usual distance to its three nearest anions, and their means are over the cations. The mean bond length averages each kind of bond's median. The formation energy is from the elements' crystals and molecules, whose runs had their own cutoff and k-meshes, with no correction. The electrons' responses are plain r²SCAN's. The spectrum is of independent electrons on a finer mesh, with the empty bands raised by HSE06's shift. Tauc's line is fitted where α is 30,000 to 200,000 per cm, and no gap is given where it ends well below the cells' lowest transitions. The index is at 633 nm, from ε∞ in a finite field, with that spectrum's dispersion.", "check_against_measurements": {"summary": "Against measurements on dense films and bulk glasses of oxides and oxynitrides, this method's mean error, and its root-mean-square error in a change, were: density 1% low and 5% (45 cases); Young's modulus 18% low and 21% (29 cases); index 1% high and 3% (34 cases); dielectric constant κ 3% low and 37% (76 cases); Tauc gap 13% low and 23% (31 cases, and 1 with no value). Over amorphous materials of all sorts, they were 1% high and 2% for 50 bond lengths, and 1% high and 13% for 53 coordination numbers. No formation energy or thermal conductivity was compared.", "properties": {"density": {"bar": "met", "least_change_taken_as_resolved": "12%"}, "Young's modulus": {"bar": "missed, with an error in a change of 21% (23% among films), against a bar of 11% and 64% for predicting no change", "least_change_taken_as_resolved": "26%"}, "refractive index": {"bar": "missed, with an error in a change of 4.1% among films, against a bar of 3.5% and 19% for predicting no change", "least_change_taken_as_resolved": "7%"}, "dielectric constant κ": {"bar": "missed, with an error in a change of 37% (45% among films), against a bar of 15% and 90% for predicting no change", "least_change_taken_as_resolved": "57%"}, "Tauc gap": {"bar": "missed, with an error in a change of 23%, against a bar of 9% and 39% for predicting no change", "least_change_taken_as_resolved": "26%"}, "mean bond length": {"bar": "missed, with an error in a change of 2.7% among films, against a bar of 2% and 22% for predicting no change", "least_change_taken_as_resolved": "4%"}, "mean coordination number": {"bar": "missed, with an error in a change of 13% (15% among films), against a bar of 10% and 69% for predicting no change", "least_change_taken_as_resolved": "17%"}}}, "density_g_per_cm3": {"mean": 2.882, "standard_error": 0.069, "cells": 6}, "youngs_modulus_gpa": {"mean": 95.838, "standard_error": 3.319, "cells": 6}, "refractive_index": {"mean": 1.643, "standard_error": 0.017, "cells": 4}, "static_dielectric_constant": {"mean": 7.014, "standard_error": 0.5, "cells": 4}, "tauc_gap_ev": {"mean": 5.621, "standard_error": 0.085, "cells": 4}, "mean_coordination": {"mean": 4.19, "standard_error": 0.055, "cells": 6}, "mean_bond_length_angstrom": {"mean": 1.742, "standard_error": 0.009, "cells": 6}, "formation_energy_ev_per_atom": {"mean": -3.033, "standard_error": 0.009, "cells": 6}, "reuss_lower_bound_on_youngs_modulus_gpa": 87.856, "neighbours": {"Al": {"O": {"number": 4.394, "median_distance_angstrom": 1.798}}, "B": {"O": {"number": 3.07, "median_distance_angstrom": 1.375}}, "O": {"Al": {"number": 1.274, "median_distance_angstrom": 1.798}, "B": {"number": 0.351, "median_distance_angstrom": 1.375}, "Si": {"number": 0.577, "median_distance_angstrom": 1.622}, "Zr": {"number": 0.316, "median_distance_angstrom": 2.145}}, "Si": {"O": {"number": 4.019, "median_distance_angstrom": 1.622}}, "Zr": {"O": {"number": 5.95, "median_distance_angstrom": 2.145}}}, "spectrum": {"note": "Near and below the gap it includes the defect states that so fast a quench leaves.", "photon_energy_ev": [4.6, 5.1, 5.6, 6.1, 6.6, 7.1, 7.6, 8.1, 8.6], "epsilon_2": [0.0, 0.003, 0.01, 0.072, 0.264, 0.52, 0.856, 1.044, 1.307]}, "notes_on_the_results": {"remarks": ["HSE06's highest filled and lowest empty levels at Γ, which may be a defect's, lie 5.02, 5.67, 5.25, 5.34 eV apart in the cells. It puts the six levels on each side of the gap 1.24 eV further apart, on average, than r²SCAN does.", "Tauc's line is fitted to the cells' mean r²SCAN spectrum of independent electrons, raised by that much, where α is 30,000 to 200,000 cm⁻¹. α first reaches 10,000 cm⁻¹ at 6.00 eV and 100,000 cm⁻¹ at 7.15 eV.", "The cells' own indices are 1.622, 1.662, 1.605, 1.680, and those cells' mean density is 2.936 g/cm³."]}, "run_times": ["melt and quench on the learned potential PET-MAD-S 1.6 (with VASP's single points, to correct its pressure), 6 runs (96 to 104 atoms): 4,521 to 5,646 s each on 4 vCPUs (AMD EPYC, Intel Xeon).", "r²SCAN+rVV10 relaxation in VASP, 6 runs (96 to 104 atoms): 215 to 392 s each on 16 vCPUs (AMD EPYC).", "r²SCAN response to a field in VASP, 4 runs (96 to 104 atoms): 619 to 1,438 s each on 16 vCPUs (AMD EPYC, Intel Xeon).", "r²SCAN+rVV10 force constants in VASP, 4 runs (96 to 104 atoms): 421 to 700 s each on 16 vCPUs (AMD EPYC, Intel Xeon).", "r²SCAN+rVV10 elastic constants in VASP, 6 runs (96 to 104 atoms): 573 to 1,155 s each on 16 vCPUs (AMD EPYC, Intel Xeon).", "HSE06 levels in VASP, 4 runs (96 to 104 atoms): 93 to 212 s each on 16 vCPUs (AMD EPYC, Intel Xeon).", "r²SCAN optical spectrum in VASP, 4 runs (96 to 104 atoms): 472 to 835 s each on 16 vCPUs (AMD EPYC, Intel Xeon)."]}